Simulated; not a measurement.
{"formula": "Sr3Al", "space_group": "P4/mmm", "property": "relaxed structure and formation energy", "method": {"name": "r²SCAN", "program": "dft", "known_error": "On alloys and other crystals with few anions or none in our tests, it missed measured formation enthalpies by 0.05 eV per atom and volumes by 1.5% on average. Its competing phases and elements may have used any of our builds. Put on one zero, their energies agreed within 0.13 meV per atom in nine of ten, but about one magnetic run in fifty ended in another state."}, "notes": ["A learned potential took the relaxation's first steps, and DFT finished it. No distortion of lower symmetry was looked for, except any that an order of spins or orbitals brings, so the crystal may be unstable against one.", "The states at the Fermi level are averaged over about 0.1 eV.", "A label such as Sr1 counts that element's sites, in the structure's order."], "values": {"formation_energy_eV_per_atom": null, "cohesive_energy_eV_per_atom": 2.32, "band_gap_eV": 0.0, "states_at_fermi_level_per_eV_per_atom": 0.37, "unenhanced_sommerfeld_coefficient_mJ_per_K2_per_mol_of_atoms": 0.87, "density_g_per_cm3": 2.8, "volume_Å3_per_atom": 43.02, "magnetic_order": "antiferromagnetic", "kind_of_order_is_decided_in_this_method": true, "net_moment_μB_per_formula_unit": 0.0, "dimensions_of_bonding": 3, "is_polar": false, "nearest_neighbours_Å": {"Sr–Al": 3.43, "Sr–Sr": 3.9}, "neighbours": {"Sr1": "12 Sr (4 at 4.00 and 8 at 4.45 Å) [cuboctahedron]", "Sr2": "4 Al at 3.43 Å and 9 Sr (1 at 3.90, 4 at 4.00 and 4 at 4.45 Å)", "Al": "8 Sr at 3.43 Å [cube]"}, "shortest_distances_of_other_pairs_Å": {"Al–Al": 4.0}, "energy_above_hull_meV_per_atom": null}, "structure": {"cell": {"a": 3.997, "c": 10.769}, "sites": [["Sr", "1a", 0, 0, 0], ["Sr", "2h", 0.5, 0.5, 0.3189], ["Al", "1b", 0, 0, 0.5]], "relaxed_in": "r²SCAN", "before_relaxation": {"source": "a calculated one from the Alexandria database", "space_group": "P4/mmm", "cell": {"a": 4.054, "c": 10.281}, "sites": [["Sr", "1a", 0, 0, 0], ["Sr", "2h", 0.5, 0.5, 0.3171], ["Al", "1b", 0, 0, 0.5]]}}, "notes_on_the_results": {"notes": ["The energy above the hull has no value, since the competing phases weren't searched for spins that no one atom holds, which could lower them too. Nor were the elements, so the formation energy, which such spins could change by much of its size, has no value either.", "The spin density's absolute value adds up to 1.42 μB per formula unit, and the moments within atomic spheres, without their signs, to 0.22. Before it's relaxed, this state lies 12.5 meV per atom below the one without spin. DFT often gives a metal weak moments that the real one lacks, so this one's may not be real."]}, "run_times": {"relaxation_and_ground_state": ["The learned potential PET-MAD, first guess at the structure, which DFT may not use (4 atoms): 12 s on 4 vCPUs (Intel Xeon).", "r²SCAN single point, 9 runs: from 6 s (4 atoms, 200 k-points, light settings) to 20 s (4 atoms, 196 k-points, spin-polarised, light settings) on 4 vCPUs (Intel Xeon), summing to 2.0 min.", "r²SCAN relaxation (4 atoms, 256 k-points, 5 steps): 28 s on 4 vCPUs (Intel Xeon).", "r²SCAN relaxation (4 atoms, 1,280 k-points, 4 steps): 9 s on 16 vCPUs (AMD EPYC).", "r²SCAN single point, 12 runs: from 4 s (4 atoms, 128 k-points, light settings) to 2.3 min (8 atoms, 648 k-points, spin-polarised) on 4 vCPUs (Intel Xeon), summing to 5.2 min.", "r²SCAN relaxation, 2 runs (8 atoms, spin-polarised): 46 s (128 k-points, 5 steps) and 3.6 min (648 k-points, 4 steps) on 4 vCPUs (Intel Xeon).", "r²SCAN single point with band energies (8 atoms, 648 k-points, bands at 77 k-points, spin-polarised): 89 s on 4 vCPUs (Intel Xeon).", "Together these used 58 vCPU-minutes."]}}